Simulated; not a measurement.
{"formula": "Cs4KLiGa2F12", "space_group": "R-3m", "property": "spin–orbit splittings at the band edges", "method": {"name": "r²SCAN with spin–orbit coupling", "program": "dft", "known_error": "In our tests on 11 semiconductors with no atom heavier than tellurium, r²SCAN's split-off energies were typically 5% under the measured ones (in Carrier and Wei, arXiv:cond-mat/0403409), while its gaps are usually too narrow, and its spin splittings have had only one test against measurement (Sakano et al., arXiv:1205.3005)."}, "notes": ["The bands, and so the gap, were made self-consistent with spin–orbit coupling, with no atom moved.", "The crystal has an inversion, which with time reversal keeps every level twofold, so no band's spins are split.", "The remaining notes are on the crystal's structure and ground state.", "The gap of a halide in r²SCAN is typically 25 to 35% too narrow, by our tests."], "values": {"r²SCAN_gap_without_the_coupling_eV": 7.35, "r²SCAN_gap_with_the_coupling_eV": 7.35, "valence_top_at": "Γ", "conduction_bottom_at": "Γ", "valence_spin_splitting_meV": 0, "valence_spin_splitting_coefficient_α_eV_Å": 0, "conduction_spin_splitting_meV": 0, "conduction_spin_splitting_coefficient_α_eV_Å": 0}, "structure": {"cell": {"a": 6.311, "c": 30.552}, "sites": [["Cs", "6c", 0, 0, 0.1331], ["Cs", "6c", 0, 0, 0.2862], ["K", "3a", 0, 0, 0], ["Li", "3b", 0, 0, 0.5], ["Ga", "6c", 0, 0, 0.416], ["F", "18h", 0.1369, 0.8631, 0.4556], ["F", "18h", 0.143, 0.857, 0.6181]], "relaxed_in": "r²SCAN", "starting_structure": "a calculated one from the Materials Project"}, "ground_state": {"method": "r²SCAN", "program": "dft", "energy_above_hull_meV_per_atom": 0, "magnetic_order": "none"}, "notes_on_the_results": {"notes": ["Without the coupling, neither edge is a threefold level that lies clear of the other bands, so no split-off energy is given."]}, "run_times": {"this_property": ["r²SCAN+SOC single point with band energies (20 atoms, 32 k-points, with a search for the band edges over many further k-points): 14 s on 16 vCPUs (AMD EPYC)."]}}